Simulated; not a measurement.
{"formula": "C6H14N4O6", "space_group": "P2_1/c", "property": "electric field gradients and quadrupole couplings", "method": {"name": "r²SCAN+rVV10", "program": "dft", "known_error": "In our tests on 74 crystals, 83 quadrupole couplings of various elements lay typically 10% from the measured ones, and within 25% four times in five, though small ones can be far off."}, "notes": ["The gradients are for atoms at rest. Vzz is the tensor's principal value of largest size. A coupling is the size of eQVzz/h, for the isotope's tabulated quadrupole moment Q (Stone, IAEA, INDC(NDS)-0833, 2021). A site's number counts its element's sites in the structure's order.", "Our tests had no ²H, and no ¹⁴N in a molecule. Where water or a CH₃, NH₃ or NH₄ group turns, a measured coupling is an average, and can be far smaller.", "The remaining notes are on the crystal's structure and ground state.", "In a crystal of molecules, the gap in r²SCAN+rVV10 was typically 35 to 45% narrower than by G₀W₀ in our tests."], "structure": {"cell": {"a": 4.914, "b": 10.496, "c": 10.011, "beta": 106.05}, "sites": [["C", "4e", 0.0641, 0.1584, 0.2352], ["C", "4e", 0.3395, 0.0895, 0.0787], ["C", "4e", 0.4027, 0.5359, 0.0353], ["H", "4e", 0.0661, 0.6569, 0.7468], ["H", "4e", 0.1448, 0.5092, 0.1545], ["H", "4e", 0.168, 0.7293, 0.1432], ["H", "4e", 0.2304, 0.2219, 0.6182], ["H", "4e", 0.1933, 0.0518, -0.016], ["H", "4e", 0.4165, 0.0114, 0.1508], ["H", "4e", 0.5165, 0.1338, 0.051], ["O", "4e", 0.0457, 0.0433, 0.2721], ["O", "4e", 0.2825, 0.0396, 0.6053], ["O", "4e", 0.3703, 0.651, 0.0242], ["N", "4e", 0.0543, 0.747, 0.7102], ["N", "4e", 0.2073, 0.1859, 0.1432]], "relaxed_in": "r²SCAN+rVV10", "starting_structure": "a measured one from the Crystallography Open Database"}, "values": {"sites": {"C1": {"Vzz_1e21_V_per_m2": 2.51, "asymmetry": 0.2}, "C2": {"Vzz_1e21_V_per_m2": 3.3, "asymmetry": 0.09}, "C3": {"Vzz_1e21_V_per_m2": 3.6, "asymmetry": 0.66}, "H1": {"Vzz_1e21_V_per_m2": 3.57, "asymmetry": 0.19, "isotope": "2H", "quadrupole_coupling_size_MHz": 0.247, "highest_NQR_line_MHz": 0.197}, "H2": {"Vzz_1e21_V_per_m2": 1.08, "asymmetry": 0.32, "isotope": "2H", "quadrupole_coupling_size_MHz": 0.075, "highest_NQR_line_MHz": 0.062}, "H3": {"Vzz_1e21_V_per_m2": 3.22, "asymmetry": 0.21, "isotope": "2H", "quadrupole_coupling_size_MHz": 0.223, "highest_NQR_line_MHz": 0.179}, "H4": {"Vzz_1e21_V_per_m2": 3.31, "asymmetry": 0.22, "isotope": "2H", "quadrupole_coupling_size_MHz": 0.229, "highest_NQR_line_MHz": 0.184}, "H5": {"Vzz_1e21_V_per_m2": 2.71, "asymmetry": 0.07, "isotope": "2H", "quadrupole_coupling_size_MHz": 0.187, "highest_NQR_line_MHz": 0.144}, "H6": {"Vzz_1e21_V_per_m2": 2.78, "asymmetry": 0.07, "isotope": "2H", "quadrupole_coupling_size_MHz": 0.192, "highest_NQR_line_MHz": 0.147}, "H7": {"Vzz_1e21_V_per_m2": 2.78, "asymmetry": 0.07, "isotope": "2H", "quadrupole_coupling_size_MHz": 0.192, "highest_NQR_line_MHz": 0.148}, "O1": {"Vzz_1e21_V_per_m2": 12.9, "asymmetry": 0.56, "isotope": "17O", "quadrupole_coupling_size_MHz": 7.99, "highest_NQR_line_MHz": 2.27}, "O2": {"Vzz_1e21_V_per_m2": 11.7, "asymmetry": 0.06, "isotope": "17O", "quadrupole_coupling_size_MHz": 7.22, "highest_NQR_line_MHz": 2.16}, "O3": {"Vzz_1e21_V_per_m2": -14.5, "asymmetry": 0.07, "isotope": "17O", "quadrupole_coupling_size_MHz": 8.97, "highest_NQR_line_MHz": 2.69}, "N1": {"Vzz_1e21_V_per_m2": -8.46, "asymmetry": 0.3, "Vzz_axis": "at 87° to the line to its nearest atom, an H", "isotope": "14N", "quadrupole_coupling_size_MHz": 4.18, "highest_NQR_line_MHz": 3.45}, "N2": {"Vzz_1e21_V_per_m2": -8.85, "asymmetry": 0.29, "Vzz_axis": "at 90° to the line to its nearest atom, an H", "isotope": "14N", "quadrupole_coupling_size_MHz": 4.37, "highest_NQR_line_MHz": 3.6}}}, "ground_state": {"method": "r²SCAN+rVV10", "program": "dft", "energy_above_hull_meV_per_atom": 110, "magnetic_order": "none"}, "notes_on_the_results": {"notes": ["By Löwdin's projections, N1's p orbital along the axis of Vzz holds 1.69 electrons, and the two across it 1.29 each on average; N2's p orbital along the axis of Vzz holds 1.64 electrons, and the two across it 1.23 each on average. These counts move charge from anions to cations, so they compare only between sites with like neighbours, and to about 0.03 electron. In our tests such counts followed large changes of a gradient, but not always those of about 10%.", "The remaining notes are on the crystal's structure and ground state.", "Its volume ends 10% smaller than in the measured structure from which it began. The calculation leaves out thermal and zero-point expansion.", "Another structure of this formula, a measured one (COD 2101616) in space group P2_1/c too, made of separate CH₄ON₂ and C₄H₆O₄ groups, lies 39 meV per atom below the crystal."]}, "run_times": {"this_property": ["r²SCAN+rVV10 single point with electric field gradients (60 atoms, 72 k-points): 24 s on 16 vCPUs (Intel Xeon).", "r²SCAN+rVV10 single point (60 atoms, 72 k-points): 40 s on 16 vCPUs (Intel Xeon).", "Together these used 17 vCPU-minutes."]}}